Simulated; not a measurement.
{"formula": "LuCu2Si2", "space_group": "I4/mmm", "property": "surface energy and work function", "of": {"face": "(1 0 1)", "termination": "half a plane of Lu, with Cu at 0.91 Å beneath it as cut"}, "method": {"name": "r²SCAN on a slab", "program": "dft", "known_error": "In our r²SCAN tests, work functions were 0.2 eV too low on average and up to 0.7 (37 faces of 16 crystals), and five elements' mean surface energies within 21% of measurement; compounds' are untested."}, "notes": ["The surface stress is rough: in our test on one face of a metal, it went from 0.8 to 1.9 N/m with the mesh and the thickness.", "The cut leaves half of one plane on each side, and a face that ends in a whole plane can have very different values.", "The cut breaks 19.3 Lu–Cu (3.15 Å), 19.3 Lu–Si (2.98 Å), 9.6 Cu–Cu (2.75 Å) and 9.6 Cu–Si (2.35 Å) bonds per nm², for the two new faces together.", "The slab is bare and stoichiometric. A learned potential (PET-OMat) chose its cut and starting positions, from which r²SCAN relaxed it. A reconstruction may have been missed, and no other thickness was tried."], "structure": {"cell": {"a": 3.889, "c": 9.936}, "sites": [["Lu", "2a", 0, 0, 0], ["Cu", "4d", 0, 0.5, 0.25], ["Si", "4e", 0, 0, 0.3837]], "relaxed_in": "r²SCAN", "starting_structure": "a calculated one from the Materials Project", "slab": {"atoms": 40, "thickness_A": 14.5, "surface_cell": {"a": 3.89, "b": 10.67, "gamma": 90.0}}}, "values": {"surface_energy_J_per_m2": 1.73, "work_function_eV": 3.38, "tensile_surface_stress_averaged_over_directions_N_per_m": 0.5, "outer_atoms_move_out_from_slab_middle_A": {"Lu": -0.34}}, "ground_state": {"method": "r²SCAN", "program": "dft", "energy_above_hull_meV_per_atom": 0, "magnetic_order": "none"}, "notes_on_the_results": {"notes": ["Another cut of this face gives 1.81 J/m², as the mean of its two sides."]}, "run_times": {"this_property": ["The learned potential PET-OMat, first guess at the structure, which DFT may not use (5 atoms): 16 s on 4 vCPUs (AMD EPYC).", "The learned potential PET-OMat, screening and relaxations of candidate slabs, 3 runs (at most 112 atoms): from 32 s (1 face) to 2.2 min (12 faces) on 16 vCPUs, summing to 3.3 min.", "r²SCAN relaxation in a fixed cell, 5 runs (cell with vacuum): from 20 s (15 atoms, 100 k-points, 4 steps) to 2.0 min (30 atoms, 50 k-points, 5 steps) on 16 vCPUs (Intel Xeon), summing to 5.9 min.", "r²SCAN single point, 6 runs: from 29 s (10 atoms, 1,372 k-points) to 2.2 min (40 atoms, 84 k-points, cell with vacuum) on 16 vCPUs, summing to 6.7 min.", "r²SCAN single point, 4 runs: from 19 s (5 atoms, 14×14×14 k-mesh) to 1.9 min (5 atoms, 2,548 k-points) on 4 vCPUs (Intel Xeon), summing to 4.3 min.", "Together these used 4.5 vCPU-hours.", "These runs were for 5 cuts of its faces together."]}}